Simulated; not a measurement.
{"material": "amorphous Nb₁₈Te₈₂ oxide", "family": "optical oxide films and glasses", "design": {"base": "Te", "second": "Nb", "second_percent": 18, "third": null, "third_percent": 0, "fourth": null, "fourth_percent": 0}, "nominal_atomic_percent": {"Nb": 5.83, "O": 67.64, "Te": 26.54}, "method": "One cell of this glass, which learned potentials quenched from the melt and DFT then relaxed. One cell's values scatter about the glass's. Springs kept the hot anions from pairing. So fast a quench leaves more disorder than a real glass has, and the composition may really crystallise or unmix. VASP then calculated the cells in r²SCAN+rVV10 at one k-point, without spin. A cell counts as relaxed if no force is over 0.15 eV/Å. A learned potential proposes how the ions follow a strain or a field, and directions in which it slides are pinned. That can leave one cell's modulus a fifth too high. The moduli are Voigt's averages, an upper bound. Neighbours are counted within 1.32 times the cation's usual distance to its three nearest anions, and their means are over the cations. The mean bond length averages each kind of bond's median. The formation energy is from the elements' crystals and molecules, whose runs had their own cutoff and k-meshes, with no correction. The electrons' responses are plain r²SCAN's. The spectrum is of independent electrons on a finer mesh, with the empty bands raised by HSE06's shift. Tauc's line is fitted where α is 30,000 to 200,000 per cm, and no gap is given where it ends well below the cells' lowest transitions. The index is at 633 nm, from ε∞ in a finite field, with that spectrum's dispersion.", "check_against_measurements": {"summary": "Against measurements on dense films and bulk glasses of oxides and oxynitrides, this method's mean error, and its root-mean-square error in a change, were: density 1% low and 5% (45 cases); Young's modulus 18% low and 21% (29 cases); index 1% high and 3% (34 cases); dielectric constant κ 3% low and 37% (76 cases); Tauc gap 13% low and 23% (31 cases, and 1 with no value). Over amorphous materials of all sorts, they were 1% high and 2% for 50 bond lengths, and 1% high and 13% for 53 coordination numbers. No formation energy or thermal conductivity was compared.", "properties": {"density": {"bar": "met", "least_change_taken_as_resolved": "12%"}, "Young's modulus": {"bar": "missed, with an error in a change of 21% (23% among films), against a bar of 11% and 64% for predicting no change", "least_change_taken_as_resolved": "26%"}, "refractive index": {"bar": "missed, with an error in a change of 4.1% among films, against a bar of 3.5% and 19% for predicting no change", "least_change_taken_as_resolved": "7%"}, "dielectric constant κ": {"bar": "missed, with an error in a change of 37% (45% among films), against a bar of 15% and 90% for predicting no change", "least_change_taken_as_resolved": "57%"}, "Tauc gap": {"bar": "missed, with an error in a change of 23%, against a bar of 9% and 39% for predicting no change", "least_change_taken_as_resolved": "26%"}, "mean bond length": {"bar": "missed, with an error in a change of 2.7% among films, against a bar of 2% and 22% for predicting no change", "least_change_taken_as_resolved": "4%"}, "mean coordination number": {"bar": "missed, with an error in a change of 13% (15% among films), against a bar of 10% and 69% for predicting no change", "least_change_taken_as_resolved": "17%"}}}, "atoms_in_the_cell": {"Nb": 6, "O": 69, "Te": 27}, "density_g_per_cm3": 5.368, "youngs_modulus_gpa": 46.491, "mean_coordination": 4.364, "mean_bond_length_angstrom": 1.955, "formation_energy_ev_per_atom": -1.454, "static_dielectric_constant": 19.345, "refractive_index": 2.187, "tauc_gap_ev": 3.643, "bulk_modulus_gpa": 32.048, "shear_modulus_gpa": 18.475, "electronic_dielectric_constant": 4.503, "hse06_gap_between_levels_at_gamma_ev": 3.998, "failures": [], "structure_from_the_learned_potential": {"cubic_cell_side_angstrom": 11.469, "positions_angstrom": {"Nb": [[1.529, 5.516, 11.008], [5.226, 7.311, 1.607], [0.077, 7.807, 1.88], [10.843, 10.094, 10.316], [7.497, 7.015, 9.696], [2.766, 0.393, 3.759]], "O": [[3.728, 8.562, 9.81], [0.664, 2.765, 6.068], [1.436, 4.22, 0.977], [7.515, 0.068, 9.334], [10.494, 4.263, 4.776], [0.698, 0.354, 4.475], [8.412, 7.52, 8.218], [4.189, 8.553, 5.944], [6.268, 0.683, 6.676], [4.69, 4.017, 3.925], [2.748, 1.201, 5.48], [7.197, 1.95, 4.418], [0.467, 0.009, 11.027], [9.267, 10.609, 11.217], [0.082, 5.014, 7.294], [2.537, 4.146, 9.88], [3.198, 1.555, 2.381], [9.507, 6.954, 1.66], [5.42, 5.423, 1.911], [7.192, 5.755, 4.777], [8.804, 4.631, 2.984], [0.487, 2.516, 8.779], [6.371, 9.955, 5.084], [7.723, 8.563, 10.798], [4.863, 5.071, 6.376], [6.678, 5.028, 9.363], [5.684, 6.867, 11.079], [1.528, 9.951, 6.3], [3.07, 2.126, 7.988], [6.063, 2.691, 2.015], [8.418, 1.375, 2.155], [1.22, 6.671, 9.267], [1.169, 9.804, 9.147], [4.456, 7.566, 3.352], [2.746, 6.285, 5.063], [10.225, 11.203, 8.82], [1.608, 11.009, 2.253], [11.423, 7.919, 7.256], [8.629, 10.147, 6.924], [9.185, 3.037, 9.337], [4.327, 8.909, 0.945], [4.496, 0.022, 8.84], [0.335, 6.633, 0.34], [11.157, 1.411, 1.771], [8.765, 8.684, 4.853], [7.168, 3.404, 6.544], [5.552, 1.004, 10.972], [3.613, 10.192, 3.937], [5.85, 7.356, 8.612], [5.014, 3.817, 11.3], [11.376, 4.699, 10.056], [6.854, 7.929, 1.887], [9.046, 5.327, 6.446], [0.236, 6.003, 2.964], [9.609, 10.895, 3.473], [6.81, 10.633, 0.723], [4.926, 0.957, 4.197], [11.109, 8.583, 3.631], [6.012, 9.706, 7.592], [8.82, 6.018, 10.604], [10.503, 8.33, 9.769], [11.178, 9.178, 0.702], [9.911, 4.029, 0.712], [5.442, 2.71, 8.929], [10.265, 0.691, 6.289], [3.065, 11.01, 11.45], [1.894, 8.14, 1.995], [2.151, 4.034, 3.534], [3.118, 6.514, 11.449]], "Te": [[1.7, 8.723, 7.712], [3.296, 4.502, 5.179], [5.723, 2.197, 5.711], [8.823, 0.438, 7.77], [1.664, 0.769, 0.834], [2.681, 9.07, 0.043], [0.477, 4.186, 2.681], [6.764, 5.284, 6.63], [10.367, 3.705, 6.626], [1.879, 3.664, 8.14], [10.362, 9.759, 4.88], [9.184, 5.805, 4.447], [6.6, 3.398, 10.322], [8.617, 5.387, 1.09], [10.819, 6.706, 8.698], [4.902, 10.506, 6.257], [0.894, 0.814, 6.358], [10.644, 3.0, 10.463], [4.459, 3.78, 1.885], [3.052, 8.249, 4.408], [6.026, 10.775, 10.2], [7.364, 8.791, 6.348], [8.259, 9.454, 0.943], [4.373, 6.735, 9.677], [6.527, 1.008, 2.847], [3.98, 1.619, 9.703], [10.004, 1.335, 3.225]]}}, "structure_relaxed_by_dft": {"cubic_cell_side_angstrom": 11.646, "positions_angstrom": {"Nb": [[1.565, 5.605, 11.214], [5.314, 7.422, 1.595], [0.026, 7.923, 1.87], [11.027, 10.213, 10.45], [7.617, 7.021, 9.856], [2.721, 0.371, 3.833]], "O": [[3.798, 8.725, 9.957], [0.734, 2.739, 6.234], [1.525, 4.368, 1.058], [7.608, 0.108, 9.425], [10.944, 4.522, 4.914], [0.715, 0.363, 4.618], [8.594, 7.351, 8.393], [4.292, 8.72, 5.952], [6.289, 0.724, 6.701], [4.763, 4.083, 3.951], [2.795, 1.121, 5.605], [7.239, 1.918, 4.416], [0.461, 11.514, 11.303], [9.395, 10.722, 11.302], [11.644, 4.979, 7.54], [2.591, 4.264, 10.069], [3.114, 1.571, 2.483], [9.724, 6.975, 1.779], [5.422, 5.514, 1.921], [7.365, 6.013, 4.913], [9.021, 4.689, 3.203], [0.595, 2.539, 9.07], [6.515, 10.158, 5.156], [7.842, 8.652, 10.886], [5.014, 5.209, 6.349], [6.759, 5.08, 9.565], [5.712, 6.966, 11.255], [1.477, 10.016, 6.396], [3.135, 2.232, 8.153], [6.089, 2.726, 2.059], [8.449, 1.372, 2.141], [1.215, 6.744, 9.457], [1.095, 9.959, 9.222], [4.529, 7.758, 3.34], [2.918, 6.423, 5.084], [10.402, 11.4, 8.997], [1.484, 11.215, 2.379], [11.604, 7.947, 7.438], [8.784, 10.281, 7.151], [9.422, 3.107, 9.458], [4.362, 8.982, 0.92], [4.547, 0.054, 8.929], [0.358, 6.739, 0.368], [11.24, 1.474, 1.8], [8.903, 8.99, 4.897], [7.211, 3.443, 6.473], [5.612, 0.974, 11.075], [3.607, 10.354, 3.97], [5.98, 7.502, 8.802], [5.109, 3.852, 11.528], [11.577, 4.741, 10.327], [6.96, 7.998, 1.841], [9.165, 5.237, 6.419], [0.394, 6.176, 2.988], [9.772, 11.142, 3.467], [6.918, 10.757, 0.603], [4.973, 0.95, 4.206], [11.227, 8.782, 3.604], [6.117, 9.878, 7.626], [8.88, 6.094, 10.944], [10.651, 8.44, 9.912], [11.236, 9.24, 0.666], [10.054, 4.091, 0.791], [5.492, 2.776, 9.127], [10.467, 0.65, 6.458], [3.044, 11.104, 0.192], [1.879, 8.387, 1.912], [2.242, 4.191, 3.609], [3.11, 6.685, 11.596]], "Te": [[1.667, 8.848, 7.833], [3.422, 4.64, 5.236], [5.776, 2.22, 5.712], [9.057, 0.426, 7.887], [1.662, 0.698, 0.896], [2.683, 9.131, 0.1], [0.576, 4.348, 2.765], [6.904, 5.33, 6.667], [10.609, 3.725, 6.634], [1.909, 3.723, 8.368], [10.539, 10.0, 4.83], [9.392, 5.921, 4.574], [6.653, 3.459, 10.505], [8.791, 5.439, 1.2], [11.007, 6.793, 8.913], [5.011, 10.676, 6.315], [0.966, 0.8, 6.485], [10.825, 3.045, 10.635], [4.518, 3.856, 1.926], [3.155, 8.401, 4.444], [6.15, 10.96, 10.273], [7.537, 9.033, 6.391], [8.366, 9.589, 0.807], [4.451, 6.944, 9.81], [6.521, 1.033, 2.857], [4.054, 1.62, 9.828], [10.032, 1.425, 3.177]]}}, "run_times": ["melt and quench on the learned potential PET-MAD-S 1.6 (with VASP's single points, to correct its pressure), 6 runs (102 atoms): 7,431 to 10,357 s each on 4 vCPUs (AMD EPYC).", "r²SCAN+rVV10 relaxation in VASP, 6 runs (102 atoms): 484 to 2,838 s each on 16 vCPUs (AMD EPYC).", "r²SCAN response to a field in VASP, 4 runs (102 atoms): 1,332 to 3,341 s each on 16 vCPUs (AMD EPYC, Intel Xeon).", "r²SCAN+rVV10 force constants in VASP, 4 runs (102 atoms): 580 to 1,108 s each on 16 vCPUs (AMD EPYC, Intel Xeon).", "r²SCAN+rVV10 elastic constants in VASP, 6 runs (102 atoms): 1,044 to 1,710 s each on 16 vCPUs (AMD EPYC).", "HSE06 levels in VASP, 4 runs (102 atoms): 254 to 535 s each on 16 vCPUs (AMD EPYC, Intel Xeon).", "r²SCAN optical spectrum in VASP, 4 runs (102 atoms): 817 to 1,224 s each on 16 vCPUs (AMD EPYC)."]}